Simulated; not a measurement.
{"material": "amorphous Al₆₂Y₃₁La₇ oxide", "family": "amorphous high-κ oxides", "design": {"base": "Al", "second": "Y", "second_percent": 31, "third": "La", "third_percent": 7, "fourth": null, "fourth_percent": 0, "nitrogen": 0}, "nominal_atomic_percent": {"Al": 24.8, "La": 2.8, "O": 60.0, "Y": 12.4}, "method": "One cell of this glass, which learned potentials quenched from the melt and DFT then relaxed. One cell's values scatter about the glass's. Springs kept the hot anions from pairing. So fast a quench leaves more disorder than a real glass has, and the composition may really crystallise or unmix. VASP then calculated the cells in r²SCAN+rVV10 at one k-point, without spin. A cell counts as relaxed if no force is over 0.15 eV/Å. A learned potential proposes how the ions follow a strain or a field, and directions in which it slides are pinned. That can leave one cell's modulus a fifth too high. The moduli are Voigt's averages, an upper bound. Neighbours are counted within 1.32 times the cation's usual distance to its three nearest anions, and their means are over the cations. The mean bond length averages each kind of bond's median. The formation energy is from the elements' crystals and molecules, whose runs had their own cutoff and k-meshes, with no correction. The electrons' responses are plain r²SCAN's. The spectrum is of independent electrons on a finer mesh, with the empty bands raised by HSE06's shift. Tauc's line is fitted where α is 30,000 to 200,000 per cm, and no gap is given where it ends well below the cells' lowest transitions. The index is at 633 nm, from ε∞ in a finite field, with that spectrum's dispersion.", "check_against_measurements": {"summary": "Against measurements on dense films and bulk glasses of oxides and oxynitrides, this method's mean error, and its root-mean-square error in a change, were: density 1% low and 5% (45 cases); Young's modulus 18% low and 21% (29 cases); index 1% high and 3% (34 cases); dielectric constant κ 3% low and 37% (76 cases); Tauc gap 13% low and 23% (31 cases, and 1 with no value). Over amorphous materials of all sorts, they were 1% high and 2% for 50 bond lengths, and 1% high and 13% for 53 coordination numbers. No formation energy or thermal conductivity was compared.", "properties": {"density": {"bar": "met", "least_change_taken_as_resolved": "12%"}, "Young's modulus": {"bar": "missed, with an error in a change of 21% (23% among films), against a bar of 11% and 64% for predicting no change", "least_change_taken_as_resolved": "26%"}, "refractive index": {"bar": "missed, with an error in a change of 4.1% among films, against a bar of 3.5% and 19% for predicting no change", "least_change_taken_as_resolved": "7%"}, "dielectric constant κ": {"bar": "missed, with an error in a change of 37% (45% among films), against a bar of 15% and 90% for predicting no change", "least_change_taken_as_resolved": "57%"}, "Tauc gap": {"bar": "missed, with an error in a change of 23%, against a bar of 9% and 39% for predicting no change", "least_change_taken_as_resolved": "26%"}, "mean bond length": {"bar": "missed, with an error in a change of 2.7% among films, against a bar of 2% and 22% for predicting no change", "least_change_taken_as_resolved": "4%"}, "mean coordination number": {"bar": "missed, with an error in a change of 13% (15% among films), against a bar of 10% and 69% for predicting no change", "least_change_taken_as_resolved": "17%"}}}, "atoms_in_the_cell": {"Al": 25, "La": 3, "O": 60, "Y": 12}, "density_g_per_cm3": 4.092, "youngs_modulus_gpa": 122.76, "mean_coordination": 5.175, "mean_bond_length_angstrom": 2.052, "formation_energy_ev_per_atom": -3.447, "static_dielectric_constant": 11.519, "refractive_index": 1.803, "tauc_gap_ev": 5.89, "bulk_modulus_gpa": 101.38, "shear_modulus_gpa": 47.281, "electronic_dielectric_constant": 3.186, "hse06_gap_between_levels_at_gamma_ev": 5.21, "failures": [], "structure_from_the_learned_potential": {"cubic_cell_side_angstrom": 10.837, "positions_angstrom": {"Al": [[4.635, 7.576, 5.925], [8.774, 4.188, 0.419], [7.484, 9.099, 7.57], [6.806, 0.208, 5.218], [6.459, 5.621, 9.355], [7.175, 8.343, 0.27], [2.44, 6.365, 10.497], [0.143, 1.014, 10.515], [1.558, 2.55, 1.021], [3.94, 10.574, 6.943], [8.552, 3.975, 8.412], [2.872, 4.854, 4.902], [1.913, 9.811, 2.575], [10.633, 7.828, 0.829], [7.885, 0.079, 10.305], [2.368, 2.51, 6.373], [0.56, 5.343, 1.884], [1.103, 0.173, 5.659], [1.424, 9.234, 10.253], [6.663, 2.749, 10.379], [1.148, 7.129, 3.815], [5.703, 5.352, 4.046], [10.459, 1.133, 3.305], [7.905, 10.087, 2.679], [3.925, 3.972, 9.081]], "La": [[4.076, 1.121, 3.602], [4.535, 8.019, 2.165], [5.633, 2.865, 6.761]], "O": [[2.576, 7.975, 9.594], [3.663, 8.841, 6.675], [5.723, 7.096, 4.609], [6.381, 1.007, 10.451], [0.406, 7.165, 5.367], [3.334, 6.353, 5.904], [7.303, 2.787, 8.59], [5.15, 5.014, 8.395], [7.889, 9.879, 0.916], [3.176, 2.001, 1.397], [5.318, 0.433, 6.09], [7.397, 9.552, 9.227], [10.228, 0.159, 4.965], [6.396, 10.469, 3.62], [6.926, 4.955, 2.884], [5.499, 2.583, 2.706], [9.435, 0.723, 9.816], [1.39, 0.278, 3.693], [10.758, 7.041, 2.53], [0.396, 6.144, 8.069], [7.369, 1.899, 5.256], [1.028, 9.106, 1.209], [7.106, 4.609, 10.604], [3.327, 2.846, 7.865], [3.517, 3.105, 5.096], [0.923, 2.59, 10.192], [0.829, 9.51, 6.543], [4.831, 3.126, 10.354], [8.765, 7.936, 7.235], [2.812, 0.677, 5.978], [6.053, 8.051, 7.094], [10.719, 8.538, 9.905], [9.623, 3.698, 7.07], [0.278, 1.421, 1.547], [8.911, 7.353, 0.469], [6.684, 7.699, 1.847], [9.646, 4.428, 9.722], [8.783, 0.757, 2.847], [8.875, 6.051, 4.791], [0.735, 1.738, 6.626], [1.607, 4.221, 6.217], [4.06, 5.184, 3.52], [3.803, 6.248, 0.74], [7.811, 5.547, 8.171], [0.82, 6.362, 0.362], [2.559, 4.958, 9.472], [7.943, 10.285, 6.344], [3.515, 10.253, 2.012], [10.027, 2.721, 4.208], [1.809, 4.167, 1.539], [8.733, 8.779, 3.521], [4.218, 10.589, 8.66], [6.47, 7.241, 9.869], [5.17, 9.254, 0.183], [1.652, 0.081, 10.153], [8.022, 2.664, 0.812], [6.197, 4.637, 5.568], [9.7, 4.748, 1.795], [2.321, 8.347, 3.506], [1.397, 5.361, 3.747]], "Y": [[7.664, 2.745, 3.024], [9.555, 6.91, 9.088], [4.789, 8.508, 9.095], [4.228, 0.508, 10.778], [7.38, 6.369, 6.198], [4.147, 4.069, 1.583], [9.357, 1.611, 6.279], [8.394, 6.652, 2.68], [0.81, 4.011, 8.479], [9.758, 8.855, 5.434], [1.711, 7.577, 7.06], [10.525, 4.684, 5.184]]}}, "structure_relaxed_by_dft": {"cubic_cell_side_angstrom": 10.816, "positions_angstrom": {"Al": [[4.616, 7.564, 5.916], [8.758, 4.164, 0.429], [7.463, 9.093, 7.574], [6.792, 0.206, 5.216], [6.448, 5.599, 9.335], [7.086, 8.395, 0.251], [2.429, 6.34, 10.477], [0.165, 1.019, 10.489], [1.574, 2.551, 1.024], [3.928, 10.552, 6.937], [8.531, 3.948, 8.398], [2.865, 4.849, 4.888], [1.918, 9.793, 2.572], [10.61, 7.809, 0.829], [7.886, 0.104, 10.295], [2.372, 2.506, 6.356], [0.555, 5.326, 1.891], [1.108, 0.175, 5.638], [1.419, 9.214, 10.23], [6.643, 2.742, 10.357], [1.134, 7.112, 3.819], [5.695, 5.336, 4.024], [10.445, 1.138, 3.291], [7.877, 10.07, 2.678], [3.919, 3.978, 9.044]], "La": [[4.098, 1.101, 3.595], [4.525, 7.963, 2.186], [5.628, 2.858, 6.734]], "O": [[2.569, 7.949, 9.584], [3.639, 8.826, 6.642], [5.707, 7.078, 4.608], [6.359, 1.0, 10.423], [0.384, 7.136, 5.366], [3.325, 6.338, 5.899], [7.271, 2.768, 8.572], [5.13, 5.039, 8.359], [7.875, 9.888, 0.921], [3.19, 1.991, 1.405], [5.306, 0.433, 6.086], [7.406, 9.531, 9.237], [10.218, 0.151, 4.936], [6.365, 10.45, 3.619], [6.878, 4.969, 2.816], [5.506, 2.585, 2.72], [9.436, 0.731, 9.79], [1.409, 0.29, 3.679], [10.733, 7.029, 2.531], [0.338, 6.132, 8.049], [7.355, 1.894, 5.234], [1.027, 9.092, 1.211], [7.098, 4.594, 10.584], [3.355, 2.824, 7.837], [3.509, 3.104, 5.064], [0.95, 2.59, 10.171], [0.825, 9.495, 6.537], [4.828, 3.15, 10.326], [8.729, 7.919, 7.225], [2.816, 0.677, 5.958], [6.027, 8.058, 7.08], [10.705, 8.507, 9.879], [9.599, 3.672, 7.056], [0.283, 1.423, 1.539], [8.89, 7.35, 0.482], [6.666, 7.734, 1.853], [9.621, 4.403, 9.71], [8.761, 0.759, 2.86], [8.833, 6.02, 4.77], [0.74, 1.738, 6.597], [1.614, 4.218, 6.212], [4.047, 5.197, 3.506], [3.817, 6.239, 0.716], [7.787, 5.51, 8.142], [0.822, 6.345, 0.376], [2.549, 4.96, 9.424], [7.931, 10.279, 6.351], [3.527, 10.2, 2.003], [10.019, 2.72, 4.198], [1.827, 4.172, 1.533], [8.7, 8.767, 3.536], [4.208, 10.528, 8.653], [6.491, 7.224, 9.826], [5.211, 9.206, 0.171], [1.674, 0.08, 10.144], [7.997, 2.638, 0.811], [6.219, 4.604, 5.521], [9.676, 4.724, 1.807], [2.306, 8.338, 3.524], [1.394, 5.347, 3.742]], "Y": [[7.674, 2.761, 3.031], [9.477, 6.904, 9.1], [4.762, 8.441, 9.073], [4.223, 0.479, 10.764], [7.359, 6.363, 6.192], [4.174, 4.059, 1.579], [9.342, 1.607, 6.252], [8.366, 6.658, 2.664], [0.785, 4.02, 8.459], [9.737, 8.841, 5.44], [1.683, 7.557, 7.063], [10.494, 4.681, 5.189]]}}, "run_times": ["melt and quench on the learned potential PET-MAD-S 1.6 (with VASP's single points, to correct its pressure), 6 runs (100 atoms): 3,637 to 3,896 s each on 4 vCPUs (Intel Xeon).", "r²SCAN+rVV10 relaxation in VASP, 6 runs (100 atoms): 393 to 967 s each on 16 vCPUs (AMD EPYC, Intel Xeon).", "r²SCAN response to a field in VASP, 4 runs (100 atoms): 1,977 to 4,659 s each on 16 vCPUs (AMD EPYC).", "r²SCAN+rVV10 force constants in VASP, 4 runs (100 atoms): 473 to 756 s each on 16 vCPUs (AMD EPYC, Intel Xeon).", "r²SCAN+rVV10 elastic constants in VASP, 6 runs (100 atoms): 821 to 1,108 s each on 16 vCPUs (AMD EPYC, Intel Xeon).", "HSE06 levels in VASP, 4 runs (100 atoms): 182 to 246 s each on 16 vCPUs (AMD EPYC).", "r²SCAN optical spectrum in VASP, 4 runs (100 atoms): 596 to 1,171 s each on 16 vCPUs (AMD EPYC, Intel Xeon)."]}